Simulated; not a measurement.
{"material": "amorphous SiO₂/largely crystalline HfO₂ with an oxide layer of 50% La and 50% Lu, at 10.9×10¹⁴ cations/cm²", "family": "thinner and thicker dipole layers between amorphous silica and largely crystalline hafnia", "design": {"dopant": "La", "codopant": "Lu", "share": 50, "cations": 12}, "added_cations_1e14_per_cm2": {"La": 5.44, "Lu": 5.44}, "method": "Learned potentials made this structure. NEP89 quenched the two films, and PET-MAD relaxed them, and then, with every mass set to 25 u, melted the middle of the stack at 5000 K, held it at 3200 K for 4.5 ps, cooled it to 1400 K in 9 ps and then to 100 K, and relaxed it. r²SCAN at 500 eV (PAW, Γ point, dipole correction) then relaxed it for up to 12 steps, towards 0.12 eV/Å. Atoms tagged 0 stayed where the potentials put them, and those tagged 2 moved as one body. The undoped stacks' and crystalline oxides' values were calculated beforehand in the DFT code, with the same PAW files. A threshold shift is the vacuum step of a blank, which is the same stack with a layer of HfO₂, less this stack's. The blank's layer has as many cations as this one. What HSE06 adds to the blank is taken from a blank with eight. No cell was tested for whether bonds still join the silica to the hafnia.", "check_against_measurements": "At this dose the method failed its check. With La, Al and Y, mean shifts from the blank were 0.37 V off, where predicting no shift gives 0.29, though the three came out in the measured order. From the stack with no layer, which wasn't the check's zero, they were 0.20 V off. The measured values were interpolated or scaled from other doses, and the other elements and quantities are unchecked at this one. Measured with La alone, in other stacks: −55 mV for each 10¹⁴/cm² (Suarez-Segovia et al., IEEE Electron Device Letters), and −0.35 V from a cap of unknown dose (Sato et al., VLSI Symposium 2008). No measured shift was compared for Lu.", "limits": "There is no silicon channel, gate metal or fixed charge, and the layer was put at the interface by hand. The potentials have no explicit long-range electrostatics. PET-MAD's energies favour large dipoles more than r²SCAN's do, so it probably exaggerates differences between layers. The slab's free faces can set its gap. The melt's height is fixed by an assumed volume for each oxide, which the added thickness mostly repeats.", "note": "This is one small glass. Its step scatters from glass to glass by 0.6 to 1.2 V, depending on the layer, so only the mean of many is a prediction. A state's shares are as the DFT code divides it among the atoms, and another division would give other shares.", "zero_of_the_shifts": "The blank only adds HfO₂ to HfO₂, which should shift nothing, yet its vacuum step lies 0.41 ± 0.05 V from that of the stack with no layer, for an unknown cause. So the zero of these shifts is unsure by about that much, and those from the blank were mostly more negative than the measured ones.", "threshold_shift_of_all_cells_V": {"mean": -0.626, "standard_error": 0.07, "cells": 127, "mean_from_the_stack_with_no_layer": -0.213}, "r2SCAN": {"vacuum_step_hafnia_less_silica_eV": -1.538, "slab_gap_eV": 3.945, "highest_filled_state_shares": {"O": 0.9, "Si": 0.0, "Hf": 0.05, "La": 0.01, "Lu": 0.05}, "lowest_empty_state_shares": {"O": 0.4, "Si": 0.01, "Hf": 0.08, "La": 0.48, "Lu": 0.03}, "threshold_shift_V": 0.067, "largest_force_left_eV_per_angstrom": 0.114, "dopants": {"La": {"effective_coordination_number": 4.87, "oxygen_bond_angstrom": 2.407, "share_of_its_oxygens_on_Si": 0.6, "share_of_its_oxygens_on_Hf": 0.32}, "Lu": {"effective_coordination_number": 4.97, "oxygen_bond_angstrom": 2.184, "share_of_its_oxygens_on_Si": 0.54, "share_of_its_oxygens_on_Hf": 0.38}}, "Si_O_Si_bridges": 38, "oxygens_on_one_Si": 20, "O_O_bonds": 0}, "structure_from_the_learned_potentials": {"cell_angstrom": [10.5, 10.5, 31.0], "elements": "O O O O O Si Si O Si Si Si O Si Si O O O Si O Si Si O O Si Si Si O O O O O Si O O O O O O O O Si O O O Si O O O O O O O O Si O O O Si Si O Si Si Si O Si O Si O O O O O Hf O O O Hf O Hf O O O O O O O Hf O O O Hf Hf O O O O Hf O O O O O O Hf Hf O Hf O Hf O O Hf O O Hf Hf O O Hf O Hf O Hf O Hf O Hf O O Hf O Hf O O Hf O O O O O O O Hf Hf O O O O La Lu La O O O O O O O Lu O O Lu O La O Lu La Lu La O Lu La O O", "tags": "101011000000111100101101001100010011001110100001010111001011010010110110211222221212112212212221212111111112222111222112211211122212121221211211111111111111111111111111111111", "positions_angstrom": [[9.242, 7.407, 10.953], [6.463, 9.793, 5.419], [4.211, 8.36, 11.368], [7.145, 3.904, 5.8], [3.026, 8.182, 16.658], [9.306, 0.78, 9.175], [5.062, 9.721, 6.257], [4.737, 3.018, 6.343], [2.286, 0.317, 6.336], [1.471, 7.931, 7.605], [6.609, 5.971, 8.692], [3.157, 4.156, 8.073], [6.697, 6.414, 13.252], [8.443, 6.004, 10.964], [1.349, 8.123, 9.17], [9.319, 8.472, 15.135], [5.326, 6.929, 8.318], [5.747, 4.28, 6.534], [7.405, 6.587, 14.689], [3.699, 2.698, 7.533], [9.867, 8.938, 11.269], [1.524, 2.412, 14.478], [3.79, 0.089, 5.7], [6.662, 2.603, 16.755], [8.681, 3.822, 6.368], [6.807, 9.943, 8.686], [9.808, 9.969, 9.981], [5.058, 2.246, 11.304], [4.597, 8.189, 6.147], [6.177, 4.528, 8.085], [0.676, 4.201, 8.712], [3.831, 1.902, 10.249], [8.748, 3.639, 7.987], [8.982, 10.395, 5.48], [7.967, 5.534, 12.502], [6.973, 6.042, 10.252], [1.889, 9.407, 7.048], [8.011, 6.479, 7.971], [9.765, 2.181, 9.909], [5.816, 10.269, 12.442], [2.19, 4.326, 9.391], [4.516, 2.015, 8.752], [5.309, 2.474, 17.66], [9.978, 0.842, 7.696], [9.97, 1.032, 6.08], [5.452, 10.163, 7.796], [8.366, 7.775, 5.657], [2.606, 3.012, 10.327], [2.732, 6.909, 7.353], [0.896, 8.808, 11.82], [0.962, 0.732, 5.472], [3.187, 0.563, 10.854], [10.173, 1.04, 15.913], [8.149, 7.543, 15.82], [9.45, 2.54, 5.721], [2.49, 1.681, 7.21], [4.292, 1.491, 13.751], [7.912, 9.303, 5.998], [5.477, 1.388, 12.618], [6.457, 9.156, 10.078], [9.066, 6.73, 6.712], [5.691, 8.884, 11.504], [4.341, 6.862, 7.008], [4.889, 5.607, 6.103], [10.481, 2.35, 14.92], [9.337, 5.275, 6.03], [9.749, 3.682, 9.252], [6.529, 7.829, 12.484], [0.046, 7.358, 7.042], [2.354, 5.596, 10.318], [9.262, 4.732, 10.408], [7.828, 9.237, 7.632], [9.626, 9.459, 24.041], [2.013, 9.846, 20.496], [4.282, 2.444, 21.894], [0.238, 0.709, 23.762], [6.957, 7.709, 25.132], [5.806, 2.459, 25.571], [4.366, 2.457, 24.052], [2.998, 9.451, 25.514], [9.495, 9.482, 21.847], [0.553, 5.96, 25.577], [6.904, 2.366, 21.457], [5.806, 5.962, 25.571], [7.153, 0.95, 19.322], [9.804, 0.881, 20.031], [6.958, 4.21, 25.137], [2.996, 5.954, 25.525], [4.096, 9.419, 21.963], [0.239, 4.207, 23.765], [9.623, 2.459, 24.044], [2.919, 7.851, 21.419], [2.96, 0.708, 23.566], [5.486, 4.207, 23.756], [2.997, 2.45, 25.53], [1.218, 8.807, 18.39], [9.624, 5.959, 24.04], [1.142, 4.575, 20.967], [0.554, 2.456, 25.581], [6.348, 4.254, 19.906], [9.37, 2.594, 21.93], [4.064, 0.881, 19.658], [9.197, 7.66, 19.88], [5.635, 2.335, 19.791], [10.482, 6.076, 20.196], [6.99, 9.558, 21.276], [10.438, 9.316, 19.877], [5.487, 7.705, 23.746], [4.369, 5.955, 24.051], [2.963, 7.695, 23.566], [8.245, 2.463, 25.509], [7.829, 7.738, 21.412], [7.245, 1.126, 16.319], [3.866, 5.943, 21.634], [1.706, 7.704, 25.151], [1.704, 4.204, 25.157], [8.214, 4.209, 23.552], [4.995, 9.632, 17.792], [5.34, 6.058, 19.818], [8.213, 0.713, 23.552], [6.954, 0.71, 25.135], [9.285, 5.935, 21.923], [3.176, 0.697, 21.453], [8.245, 9.46, 25.502], [2.987, 4.01, 21.408], [3.607, 7.62, 19.549], [8.104, 0.683, 21.35], [2.961, 4.197, 23.573], [0.555, 9.457, 25.578], [4.37, 9.456, 24.043], [9.188, 4.384, 19.841], [1.706, 0.705, 25.153], [0.272, 2.733, 18.31], [0.242, 7.71, 23.757], [7.8, 4.309, 21.441], [5.806, 9.459, 25.565], [8.246, 5.963, 25.504], [1.82, 2.17, 21.094], [8.216, 7.707, 23.55], [7.906, 3.222, 17.605], [6.591, 7.558, 19.621], [5.484, 0.709, 23.75], [0.082, 2.816, 20.356], [3.182, 9.553, 18.598], [8.73, 6.514, 16.904], [5.465, 5.407, 13.391], [1.046, 7.556, 20.99], [9.739, 3.735, 15.462], [4.152, 3.874, 14.514], [2.88, 6.296, 17.598], [8.171, 10.483, 14.236], [0.812, 5.699, 18.368], [6.854, 2.011, 13.183], [3.741, 3.758, 19.615], [7.664, 0.767, 9.118], [9.196, 9.705, 18.186], [7.02, 8.644, 16.259], [6.719, 6.027, 21.668], [2.362, 7.603, 10.798], [2.98, 4.473, 16.302], [9.012, 9.674, 12.411], [7.982, 3.644, 13.931], [4.827, 5.81, 18.002], [2.732, 2.652, 17.753], [9.464, 2.05, 13.655], [9.032, 1.301, 17.866], [4.342, 9.779, 15.582], [6.972, 9.258, 18.382], [1.872, 0.554, 12.714], [6.382, 3.518, 15.424], [9.532, 4.667, 17.452], [0.788, 9.287, 16.177], [2.662, 0.388, 17.145], [2.354, 9.785, 14.433]]}, "structure_after_r2SCAN": {"cell_angstrom": [10.5, 10.5, 31.0], "elements": "O O O O O Si Si O Si Si Si O Si Si O O O Si O Si Si O O Si Si Si O O O O O Si O O O O O O O O Si O O O Si O O O O O O O O Si O O O Si Si O Si Si Si O Si O Si O O O O O Hf O O O Hf O Hf O O O O O O O Hf O O O Hf Hf O O O O Hf O O O O O O Hf Hf O Hf O Hf O O Hf O O Hf Hf O O Hf O Hf O Hf O Hf O Hf O O Hf O Hf O O Hf O O O O O O O Hf Hf O O O O La Lu La O O O O O O O Lu O O Lu O La O Lu La Lu La O Lu La O O", "tags": "101011000000111100101101001100010011001110100001010111001011010010110110211222221212112212212221212111111112222111222112211211122212121221211211111111111111111111111111111111", "positions_angstrom": [[9.209, 7.433, 10.846], [6.463, 9.793, 5.419], [4.286, 8.346, 11.412], [7.145, 3.904, 5.8], [2.962, 8.322, 16.091], [9.299, 0.784, 9.158], [5.062, 9.721, 6.257], [4.737, 3.018, 6.343], [2.286, 0.317, 6.336], [1.471, 7.931, 7.605], [6.609, 5.971, 8.692], [3.157, 4.156, 8.073], [6.708, 6.518, 13.184], [8.44, 6.024, 10.913], [1.357, 8.105, 9.167], [9.415, 8.503, 14.793], [5.326, 6.929, 8.318], [5.747, 4.28, 6.534], [7.363, 6.662, 14.634], [3.699, 2.698, 7.533], [9.881, 8.915, 11.161], [1.739, 2.716, 14.254], [3.79, 0.089, 5.7], [6.784, 2.861, 16.404], [8.681, 3.822, 6.368], [6.807, 9.943, 8.686], [9.872, 9.956, 9.877], [4.961, 2.248, 11.302], [4.597, 8.189, 6.147], [6.177, 4.528, 8.085], [0.676, 4.201, 8.712], [3.78, 1.864, 10.217], [8.748, 3.639, 7.987], [8.982, 10.395, 5.48], [7.994, 5.622, 12.462], [6.957, 6.034, 10.246], [1.889, 9.407, 7.048], [8.011, 6.479, 7.971], [9.777, 2.176, 9.909], [5.801, 10.319, 12.436], [2.186, 4.31, 9.385], [4.516, 2.015, 8.752], [5.436, 2.81, 17.314], [9.978, 0.842, 7.696], [9.97, 1.032, 6.08], [5.452, 10.163, 7.796], [8.366, 7.775, 5.657], [2.551, 2.974, 10.3], [2.732, 6.909, 7.353], [0.892, 8.73, 11.719], [0.962, 0.732, 5.472], [3.092, 0.519, 10.73], [10.319, 1.295, 15.631], [8.218, 7.709, 15.575], [9.45, 2.54, 5.721], [2.49, 1.681, 7.21], [4.66, 1.666, 13.857], [7.912, 9.303, 5.998], [5.614, 1.467, 12.563], [6.477, 9.173, 10.07], [9.066, 6.73, 6.712], [5.741, 8.93, 11.504], [4.341, 6.862, 7.008], [4.889, 5.607, 6.103], [10.685, 2.568, 14.621], [9.337, 5.275, 6.03], [9.751, 3.678, 9.247], [6.686, 7.96, 12.441], [0.046, 7.358, 7.042], [2.382, 5.561, 10.336], [9.257, 4.726, 10.408], [7.828, 9.237, 7.632], [9.724, 9.856, 23.653], [2.087, 10.231, 20.186], [4.41, 2.829, 21.48], [0.337, 1.106, 23.374], [7.056, 8.105, 24.744], [5.904, 2.856, 25.183], [4.465, 2.854, 23.664], [3.096, 9.847, 25.126], [9.6, 9.859, 21.459], [0.652, 6.356, 25.189], [7.017, 2.784, 21.072], [5.905, 6.359, 25.183], [7.231, 1.283, 19.003], [9.925, 1.258, 19.671], [7.057, 4.606, 24.749], [3.095, 6.351, 25.137], [4.192, 9.816, 21.583], [0.338, 4.604, 23.377], [9.722, 2.856, 23.656], [3.015, 8.241, 21.046], [3.059, 1.104, 23.178], [5.585, 4.604, 23.368], [3.096, 2.846, 25.142], [1.386, 9.138, 18.089], [9.723, 6.356, 23.652], [1.266, 4.967, 20.554], [0.653, 2.853, 25.193], [6.424, 4.676, 19.549], [9.471, 2.988, 21.553], [4.124, 1.232, 19.243], [9.316, 8.047, 19.51], [5.719, 2.778, 19.436], [10.581, 6.462, 19.788], [7.074, 9.975, 21.096], [10.554, 9.681, 19.516], [5.586, 8.102, 23.358], [4.468, 6.352, 23.663], [3.062, 8.092, 23.178], [8.344, 2.86, 25.121], [7.948, 8.187, 21.033], [7.378, 1.343, 16.102], [3.982, 6.336, 21.257], [1.805, 8.101, 24.763], [1.803, 4.601, 24.769], [8.312, 4.606, 23.164], [5.023, 9.871, 17.296], [5.485, 6.56, 19.432], [8.312, 1.11, 23.164], [7.053, 1.107, 24.747], [9.408, 6.305, 21.535], [3.271, 1.086, 21.078], [8.344, 9.857, 25.114], [3.101, 4.411, 21.01], [3.739, 8.01, 19.19], [8.185, 1.083, 20.972], [3.06, 4.594, 23.185], [0.654, 9.854, 25.19], [4.469, 9.852, 23.655], [9.3, 4.749, 19.444], [1.805, 1.102, 24.765], [0.421, 3.082, 17.965], [0.34, 8.107, 23.369], [7.907, 4.724, 21.049], [5.905, 9.856, 25.177], [8.344, 6.36, 25.116], [1.913, 2.566, 20.816], [8.315, 8.104, 23.162], [8.023, 3.515, 17.244], [6.701, 8.101, 19.253], [5.583, 1.106, 23.362], [0.208, 3.201, 20.015], [3.313, 9.963, 18.261], [8.793, 6.808, 16.758], [5.381, 5.657, 13.148], [1.155, 7.914, 20.62], [9.868, 3.929, 15.11], [4.11, 4.024, 14.159], [3.007, 6.572, 17.22], [8.226, 10.57, 14.122], [0.917, 6.05, 17.972], [7.1, 2.017, 12.827], [3.822, 4.096, 19.214], [7.663, 0.774, 9.112], [9.338, 10.044, 17.797], [7.181, 8.955, 15.854], [6.849, 6.465, 21.256], [2.44, 7.599, 10.775], [3.087, 4.752, 15.992], [9.164, 9.825, 12.27], [8.177, 3.678, 13.6], [5.007, 6.255, 17.631], [2.813, 2.914, 17.365], [9.782, 2.158, 13.298], [9.205, 1.644, 17.539], [4.226, 9.953, 15.059], [7.033, 9.735, 17.901], [1.373, 0.658, 12.269], [6.557, 3.667, 15.007], [9.663, 4.943, 17.101], [0.814, 9.457, 15.895], [2.713, 0.643, 16.757], [2.158, 10.148, 14.028]]}, "run_times": ["melt and quench of 2 cells with the learned potential PET-MAD, 64 runs (174 atoms): 2,757 to 5,370 s each on 4 vCPUs (AMD EPYC, Intel Xeon).", "r²SCAN relaxation, 128 runs (174 atoms): 119 to 1,285 s each on 16 vCPUs (AMD EPYC, Intel Xeon).", "HSE06 single point, 3 runs (174 atoms): 583 to 1,109 s each on 16 vCPUs (AMD EPYC, Intel Xeon)."]}